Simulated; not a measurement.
{"series": "The ions of Ir(O)X2, in the gas", "what_changes": "the ligand X", "about": "These values are gathered from the members' own records, and the series may have further members that aren't given here. A pair of members is compared in the methods that have both. The methods disagree on it if two put it in opposite orders, each by more than any stated margin, and it's otherwise too close to tell if one is within that margin. Signs are counted likewise. A percentage is null where the mean size is within the margin. Agreement between methods doesn't show that they're right.", "quantities": [{"quantity": "the vertical ionisation energy, in eV", "methods_and_checks": ["Single points in PySCF, in a triple-zeta basis with diffuse functions (quadruple zeta for CCSD(T)), on ωB97X-D3(BJ) structures, with a shared spin–orbit shift and, unless the value is vertical, zero-point energy. A member may never have been made. The check that follows covers only the members that are marked as within it. On 24 measured vertical ionisation energies of transition metals' compounds (d⁰ and d¹⁰ halides and oxides, metallocenes and two carbonyls), ωB97M-V is off by a mean of 0.22 eV (2.3%), which passes the limit of 5% that was set beforehand, as do its trends."], "members": [{"member": "Ir(O)H2 (X = H)", "ωB97M-V": 9.8, "PBE0-D3(BJ)": 9.68, "r²SCAN-D4": 9.56, "B2GP-PLYP-D3(BJ)": 9.75, "CCSD(T)": 9.71}, {"member": "IrOF2 (X = F)", "ωB97M-V": 10.83, "PBE0-D3(BJ)": 10.78, "r²SCAN-D4": 10.44, "B2GP-PLYP-D3(BJ)": 10.35, "CCSD(T)": 10.48}, {"member": "IrOCl2 (X = Cl)", "note": "ωB97M-V is 0.37 eV from CCSD(T) for this value, so the main value is unsure.", "ωB97M-V": 10.02, "PBE0-D3(BJ)": 9.85, "r²SCAN-D4": 9.54, "B2GP-PLYP-D3(BJ)": 9.49, "CCSD(T)": 9.65}, {"member": "IrOBr2 (X = Br)", "note": "ωB97M-V is 0.43 eV from CCSD(T) for this value, so the main value is unsure. In the reference determinant of B2GP-PLYP-D3(BJ), IrOBr2⁺ at the neutral's structure is a mixture of spins (⟨S²⟩ is 0.27, against 0.00 for a pure singlet), which makes B2GP-PLYP-D3(BJ) less sure.", "ωB97M-V": 9.66, "PBE0-D3(BJ)": 9.43, "r²SCAN-D4": 9.11, "B2GP-PLYP-D3(BJ)": 9.05, "CCSD(T)": 9.24}, {"member": "IrOI2 (X = I)", "ωB97M-V": 9.12, "PBE0-D3(BJ)": 8.82, "r²SCAN-D4": 8.57, "B2GP-PLYP-D3(BJ)": 8.66, "CCSD(T)": 8.84}, {"member": "IrO(OH)2 (X = OH, hydroxo)", "ωB97M-V": 9.65, "PBE0-D3(BJ)": 9.6, "r²SCAN-D4": 9.37, "B2GP-PLYP-D3(BJ)": 9.18, "CCSD(T)": 9.3}], "agreement": {"margin": 0.05, "all methods": {"on_each_member's_sign": {"agree": 6, "disagree": 0}, "on_each_pair's_order": {"agree": 13, "disagree": 1, "too_close_to_tell": 1}}, "PBE0-D3(BJ) against ωB97M-V": {"on_each_member's_sign": {"agree": 6, "disagree": 0}, "on_each_pair's_order": {"agree": 14, "disagree": 0, "too_close_to_tell": 1}, "mean_difference": -0.153, "mean_absolute_difference_as_percent_of_the_mean_size": 1.6, "mean_absolute_difference_in_changes_between_members_as_percent_of_their_mean_size": 18.8}, "r²SCAN-D4 against ωB97M-V": {"on_each_member's_sign": {"agree": 6, "disagree": 0}, "on_each_pair's_order": {"agree": 13, "disagree": 0, "too_close_to_tell": 2}, "mean_difference": -0.415, "mean_absolute_difference_as_percent_of_the_mean_size": 4.2, "mean_absolute_difference_in_changes_between_members_as_percent_of_their_mean_size": 25.0}, "B2GP-PLYP-D3(BJ) against ωB97M-V": {"on_each_member's_sign": {"agree": 6, "disagree": 0}, "on_each_pair's_order": {"agree": 13, "disagree": 1, "too_close_to_tell": 1}, "mean_difference": -0.433, "mean_absolute_difference_as_percent_of_the_mean_size": 4.4, "mean_absolute_difference_in_changes_between_members_as_percent_of_their_mean_size": 30.8}, "CCSD(T) against ωB97M-V": {"on_each_member's_sign": {"agree": 6, "disagree": 0}, "on_each_pair's_order": {"agree": 13, "disagree": 1, "too_close_to_tell": 1}, "mean_difference": -0.31, "mean_absolute_difference_as_percent_of_the_mean_size": 3.1, "mean_absolute_difference_in_changes_between_members_as_percent_of_their_mean_size": 19.6}}}, {"quantity": "the adiabatic ionisation energy, in eV", "methods_and_checks": ["Single points in PySCF, in a triple-zeta basis with diffuse functions (quadruple zeta for CCSD(T)), on ωB97X-D3(BJ) structures, with a shared spin–orbit shift and, unless the value is vertical, zero-point energy. A member may never have been made. Each ion has the lowest form that any start reached. Other isomers weren't searched for, and may lie lower. The check that follows covers only the members that are marked as within it. On 23 measured adiabatic ionisation energies of transition metals' compounds (small oxides, carbonyls, Cp compounds and three monofluorides), ωB97M-V is off by a mean of 0.22 eV (2.9%), which passes the limit of 5% that was set beforehand, as do its trends."], "members": [{"member": "Ir(O)H2 (X = H)", "ωB97M-V": 9.16, "PBE0-D3(BJ)": 9.04, "r²SCAN-D4": 9.02, "B2GP-PLYP-D3(BJ)": 9.17, "CCSD(T)": 9.1}, {"member": "IrOF2 (X = F)", "ωB97M-V": 10.53, "PBE0-D3(BJ)": 10.49, "r²SCAN-D4": 10.3, "B2GP-PLYP-D3(BJ)": 10.28, "CCSD(T)": 10.38}, {"member": "IrOCl2 (X = Cl)", "ωB97M-V": 9.81, "PBE0-D3(BJ)": 9.67, "r²SCAN-D4": 9.46, "B2GP-PLYP-D3(BJ)": 9.45, "CCSD(T)": 9.58}, {"member": "IrOBr2 (X = Br)", "ωB97M-V": 9.49, "PBE0-D3(BJ)": 9.29, "r²SCAN-D4": 9.07, "B2GP-PLYP-D3(BJ)": 9.04, "CCSD(T)": 9.2}, {"member": "IrOI2 (X = I)", "note": "ωB97M-V is 0.42 eV from CCSD(T) for this value, so the main value is unsure. The triplet of IrOI2⁺ lies too close to its singlet to be sure of its spin.", "ωB97M-V": 9.07, "PBE0-D3(BJ)": 8.79, "r²SCAN-D4": 8.57, "B2GP-PLYP-D3(BJ)": 8.48, "CCSD(T)": 8.65}, {"member": "IrO(OH)2 (X = OH, hydroxo)", "ωB97M-V": 9.33, "PBE0-D3(BJ)": 9.29, "r²SCAN-D4": 9.14, "B2GP-PLYP-D3(BJ)": 9.05, "CCSD(T)": 9.17}], "agreement": {"margin": 0.05, "all methods": {"on_each_member's_sign": {"agree": 6, "disagree": 0}, "on_each_pair's_order": {"agree": 12, "disagree": 3}}, "PBE0-D3(BJ) against ωB97M-V": {"on_each_member's_sign": {"agree": 6, "disagree": 0}, "on_each_pair's_order": {"agree": 14, "disagree": 0, "too_close_to_tell": 1}, "mean_difference": -0.137, "mean_absolute_difference_as_percent_of_the_mean_size": 1.4, "mean_absolute_difference_in_changes_between_members_as_percent_of_their_mean_size": 18.1}, "r²SCAN-D4 against ωB97M-V": {"on_each_member's_sign": {"agree": 6, "disagree": 0}, "on_each_pair's_order": {"agree": 13, "disagree": 1, "too_close_to_tell": 1}, "mean_difference": -0.305, "mean_absolute_difference_as_percent_of_the_mean_size": 3.2, "mean_absolute_difference_in_changes_between_members_as_percent_of_their_mean_size": 27.7}, "B2GP-PLYP-D3(BJ) against ωB97M-V": {"on_each_member's_sign": {"agree": 6, "disagree": 0}, "on_each_pair's_order": {"agree": 12, "disagree": 2, "too_close_to_tell": 1}, "mean_difference": -0.32, "mean_absolute_difference_as_percent_of_the_mean_size": 3.4, "mean_absolute_difference_in_changes_between_members_as_percent_of_their_mean_size": 39.1}, "CCSD(T) against ωB97M-V": {"on_each_member's_sign": {"agree": 6, "disagree": 0}, "on_each_pair's_order": {"agree": 14, "disagree": 0, "too_close_to_tell": 1}, "mean_difference": -0.218, "mean_absolute_difference_as_percent_of_the_mean_size": 2.3, "mean_absolute_difference_in_changes_between_members_as_percent_of_their_mean_size": 24.3}}}, {"quantity": "the adiabatic electron affinity, in eV", "methods_and_checks": ["Single points in PySCF, in a triple-zeta basis with diffuse functions (quadruple zeta for CCSD(T)), on ωB97X-D3(BJ) structures, with a shared spin–orbit shift and, unless the value is vertical, zero-point energy. A member may never have been made. Each ion has the lowest form that any start reached. Other isomers weren't searched for, and may lie lower. The check that follows covers only the members that are marked as within it. On 36 measured adiabatic electron affinities of transition metals' compounds (mostly oxides and carbonyls, with only two halides), ωB97M-V is off by a mean of 0.20 eV (9.8%), which passes the limit of 12% that was set beforehand, as do its trends."], "members": [{"member": "Ir(O)H2 (X = H)", "ωB97M-V": 2.16, "PBE0-D3(BJ)": 2.06, "r²SCAN-D4": 2.04, "B2GP-PLYP-D3(BJ)": 2.18, "CCSD(T)": 2.29}, {"member": "IrOF2 (X = F)", "ωB97M-V": 2.97, "PBE0-D3(BJ)": 2.86, "r²SCAN-D4": 2.81, "B2GP-PLYP-D3(BJ)": 2.82, "CCSD(T)": 2.94}, {"member": "IrOCl2 (X = Cl)", "ωB97M-V": 2.89, "PBE0-D3(BJ)": 2.75, "r²SCAN-D4": 2.64, "B2GP-PLYP-D3(BJ)": 2.71, "CCSD(T)": 2.8}, {"member": "IrOBr2 (X = Br)", "ωB97M-V": 2.95, "PBE0-D3(BJ)": 2.79, "r²SCAN-D4": 2.68, "B2GP-PLYP-D3(BJ)": 2.72, "CCSD(T)": 2.84}, {"member": "IrOI2 (X = I)", "ωB97M-V": 3.03, "PBE0-D3(BJ)": 2.83, "r²SCAN-D4": 2.71, "B2GP-PLYP-D3(BJ)": 2.7, "CCSD(T)": 2.83}, {"member": "IrO(OH)2 (X = OH, hydroxo)", "note": "The triplet of IrO(OH)2⁻ lies too close to its singlet to be sure of its spin.", "ωB97M-V": 1.85, "PBE0-D3(BJ)": 1.61, "r²SCAN-D4": 1.52, "B2GP-PLYP-D3(BJ)": 1.72, "CCSD(T)": 1.92}], "agreement": {"margin": 0.05, "all methods": {"on_each_member's_sign": {"agree": 6, "disagree": 0}, "on_each_pair's_order": {"agree": 10, "disagree": 1, "too_close_to_tell": 4}}, "PBE0-D3(BJ) against ωB97M-V": {"on_each_member's_sign": {"agree": 6, "disagree": 0}, "on_each_pair's_order": {"agree": 11, "disagree": 0, "too_close_to_tell": 4}, "mean_difference": -0.158, "mean_absolute_difference_as_percent_of_the_mean_size": 6.0, "mean_absolute_difference_in_changes_between_members_as_percent_of_their_mean_size": 11.8}, "r²SCAN-D4 against ωB97M-V": {"on_each_member's_sign": {"agree": 6, "disagree": 0}, "on_each_pair's_order": {"agree": 11, "disagree": 1, "too_close_to_tell": 3}, "mean_difference": -0.242, "mean_absolute_difference_as_percent_of_the_mean_size": 9.1, "mean_absolute_difference_in_changes_between_members_as_percent_of_their_mean_size": 18.5}, "B2GP-PLYP-D3(BJ) against ωB97M-V": {"on_each_member's_sign": {"agree": 6, "disagree": 0}, "on_each_pair's_order": {"agree": 10, "disagree": 1, "too_close_to_tell": 4}, "mean_difference": -0.167, "mean_absolute_difference_as_percent_of_the_mean_size": 6.6, "mean_absolute_difference_in_changes_between_members_as_percent_of_their_mean_size": 24.8}, "CCSD(T) against ωB97M-V": {"on_each_member's_sign": {"agree": 6, "disagree": 0}, "on_each_pair's_order": {"agree": 10, "disagree": 1, "too_close_to_tell": 4}, "mean_difference": -0.0383, "mean_absolute_difference_as_percent_of_the_mean_size": 4.0, "mean_absolute_difference_in_changes_between_members_as_percent_of_their_mean_size": 26.8}}}, {"quantity": "the peak of the total cross section for ionisation by electrons, in Å²", "methods_and_checks": ["The binary-encounter-Bethe (BEB) model, on PySCF's Hartree–Fock orbitals with its threshold moved to DFT's ionisation energy, or on G₀W₀'s levels from ωB97X-D3(BJ). Both have core potentials beyond Ne. On 1 measured peak cross section of a transition metal's compound, BEB on Hartree–Fock's levels is off by 0.30 Å² (2.0%), but that is too few to judge."], "members": [{"member": "Ir(O)H2 (X = H)", "BEB on Hartree–Fock's levels": 7.36, "BEB on G₀W₀'s levels": 8.6}, {"member": "IrOF2 (X = F)", "BEB on Hartree–Fock's levels": 7.42, "BEB on G₀W₀'s levels": 9.11}, {"member": "IrOCl2 (X = Cl)", "BEB on Hartree–Fock's levels": 11.5, "BEB on G₀W₀'s levels": 13.7}, {"member": "IrOBr2 (X = Br)", "BEB on Hartree–Fock's levels": 13.0, "BEB on G₀W₀'s levels": 15.4}, {"member": "IrOI2 (X = I)", "BEB on Hartree–Fock's levels": 15.2, "BEB on G₀W₀'s levels": 17.8}, {"member": "IrO(OH)2 (X = OH, hydroxo)", "BEB on Hartree–Fock's levels": 9.44, "BEB on G₀W₀'s levels": 11.5}], "agreement": {"BEB on G₀W₀'s levels against BEB on Hartree–Fock's levels": {"on_each_member's_sign": {"agree": 6, "disagree": 0}, "on_each_pair's_order": {"agree": 15, "disagree": 0}, "mean_difference": 2.03, "mean_absolute_difference_as_percent_of_the_mean_size": 19.1, "mean_absolute_difference_in_changes_between_members_as_percent_of_their_mean_size": 15.6}}}, {"quantity": "the mean static electronic polarisability, in Å³", "methods_and_checks": ["ωB97M-V without its VV10 term, in PySCF, with all electrons in x2c-TZVPPall and diffuse functions. The polarisability is the electronic part alone, from the dipole in small static fields. The check that follows covers only the members that are marked as within it. On 16 measured polarisabilities (of hydrides, halides, three metallocenes and OsO4), ωB97M-V is off by a mean of 0.31 Å³ (3.6%), which passes the limit of 6% that was set beforehand, as do its trends."], "members": [{"member": "Ir(O)H2 (X = H)", "ωB97M-V": 6.41}, {"member": "IrOF2 (X = F)", "ωB97M-V": 5.78}, {"member": "IrOCl2 (X = Cl)", "ωB97M-V": 10.4}, {"member": "IrOBr2 (X = Br)", "ωB97M-V": 12.8}, {"member": "IrOI2 (X = I)", "ωB97M-V": 17.1}, {"member": "IrO(OH)2 (X = OH, hydroxo)", "ωB97M-V": 7.41}]}]}